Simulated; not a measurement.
{"formula": "TlIO4", "space_group": "I4_1/a", "property": "Seebeck coefficient against doping and temperature", "of": {"carriers": "holes"}, "method": {"name": "Boltzmann equation at a constant relaxation time, on r²SCAN's bands with spin–orbit coupling", "program": "The DFT code and BoltzTraP2 26.3.1", "known_error": "In our only tests with gaps over 1 eV in r²SCAN, on three oxides and TiCoSb, whose gaps reach 2.2 eV, it fell short of all 14 measured coefficients, typically by a third."}, "notes": ["BoltzTraP2 interpolated the bands from 242 k-points that symmetry leaves distinct, and misses further points near the edges by about 1 meV.", "Each mass is that of one parabolic band with as many holes and the same conductivity or Seebeck coefficient.", "The values without an axis are for grains of all orientations side by side.", "While one sign of carrier conducts, the coefficient depends on how the relaxation time changes with energy, and not on its length. The second set of values has scattering in proportion to the density of states, which in doped crystals missed measurements by more, nearly always falling short, and sometimes had the wrong sign.", "Doping only moves the Fermi level in the static crystal's bands, which is crude at 10²¹ per cm³. Phonon drag and polarons are left out, and whether the crystal can be so doped or so heated isn't calculated.", "The remaining notes are on the crystal's structure and ground state.", "The gap in r²SCAN is typically 20 to 30% too narrow, by our tests."], "caution": "Some of these results are doubtful; see the notes after them.", "structure": {"origin_choice": 2, "cell": {"a": 5.906, "c": 12.682}, "sites": [["Tl", "4a", 0, 0.25, 0.125], ["I", "4b", 0, 0.25, 0.625], ["O", "16f", 0.1291, 0.0372, 0.7043]], "relaxed_in": "r²SCAN", "starting_structure": "a calculated one from the Materials Project"}, "values": {"net_doping_per_cm3": [1e+18, 1e+19, 1e+20, 1e+21], "seebeck_coefficient_microvolt_per_K": {"300 K": [744, 546, 348, 150], "600 K": [793, 594, 396, 194], "900 K": [818, 619, 420, 220]}, "seebeck_coefficient_with_scattering_by_density_of_states_microvolt_per_K": {"300 K": [744, 546, 348, 152], "600 K": [796, 597, 399, 198], "900 K": [822, 624, 425, 224]}, "seebeck_coefficient_by_axis_microvolt_per_K": {"a": {"300 K": [744, 546, 348, 150], "600 K": [794, 596, 397, 196], "900 K": [820, 622, 424, 223]}, "c": {"300 K": [744, 546, 347, 148], "600 K": [789, 590, 392, 190], "900 K": [811, 612, 414, 212]}}, "conductivity_over_relaxation_time_1e18_per_ohm_m_s": {"300 K": [0.0072, 0.072, 0.73, 7.5], "600 K": [0.0074, 0.074, 0.74, 7.4], "900 K": [0.0072, 0.072, 0.72, 7.1]}, "conductivity_over_relaxation_time_by_axis_1e18_per_ohm_m_s": {"a": {"300 K": [0.0074, 0.074, 0.74, 7.7], "600 K": [0.0076, 0.076, 0.76, 7.7], "900 K": [0.0075, 0.075, 0.75, 7.4]}, "c": {"300 K": [0.0069, 0.069, 0.7, 7.2], "600 K": [0.007, 0.07, 0.7, 7.0], "900 K": [0.0066, 0.066, 0.66, 6.5]}}, "fermi_level_below_the_valence_band_top_eV": {"300 K": [-0.17, -0.11, -0.05, 0.03], "600 K": [-0.37, -0.25, -0.13, 0.0], "900 K": [-0.59, -0.41, -0.23, -0.03]}, "conductivity_mass_in_electron_masses": {"300 K": [3.9, 3.9, 3.9, 3.8], "600 K": [3.8, 3.8, 3.8, 3.8], "900 K": [3.9, 3.9, 3.9, 4.0]}, "seebeck_mass_in_electron_masses": {"300 K": [7.0, 7.0, 6.9, 6.1], "600 K": [5.1, 5.1, 5.0, 4.6], "900 K": [4.1, 4.1, 4.1, 3.8]}, "highest_power_factor_over_relaxation_time_1e10_W_per_m_K2_s": {"300 K": 17, "600 K": 28, "900 K": 34}, "doping_at_that_power_factor_per_cm3": {"300 K": 8e+20, "600 K": 1e+21, "900 K": 1e+21}, "seebeck_coefficient_at_that_power_factor_microvolt_per_K": {"300 K": 166, "600 K": 194, "900 K": 220}, "gap_of_these_bands_eV": 2.32}, "ground_state": {"method": "r²SCAN", "program": "dft", "energy_above_hull_meV_per_atom": 140, "magnetic_order": "none"}, "notes_on_the_results": {"notes": ["The bands have a gap of 2.32 eV, against a gap of 2.35 eV without spin–orbit coupling.", "Within 0.3 eV of their top, the valence bands have maxima at a point near k = (0.28, 0.01, 0.01) (4 valleys) and at a point near k = (0.6, 0.01, 0) (4 valleys, 0.22 eV lower). Here k is in the reciprocal axes of the conventional cell. Valleys with a barrier of under 15 meV between them count as one.", "The highest power factor is sought among the dopings of 10¹⁷ to 10²¹ per cm³ that give the coefficient the carriers' own sign, and leave the Fermi level within 0.5 eV of the gap. At 600 and 900 K it is still rising at one of those limits."]}, "run_times": {"this_property": ["r²SCAN+SOC single point with band energies, 3 runs (12 atoms, 4×4×4 k-mesh): from 15 s (bands at 34 k-points) to 48 s (bands at 201 k-points) on 16 vCPUs (Intel Xeon), summing to 81 s.", "BoltzTraP2, band interpolation and Boltzmann transport (12 atoms, 6 bands, 242 irreducible k-points): 4 s on 4 vCPUs (AMD EPYC).", "BoltzTraP2, band interpolation and search for valleys (12 atoms, 6 bands, 242 irreducible k-points): 2 s on 4 vCPUs (AMD EPYC).", "Together these used 22 vCPU-minutes."]}}